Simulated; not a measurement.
{"formula": "CaGa2Sb2O7", "space_group": "R32", "property": "piezoelectric response", "method": {"name": "r²SCAN, from the Berry phases and stresses of strained cells, the Born charges and the vibrations at Γ, at 0 K", "program": "dft", "known_error": "In our tests of r²SCAN on three crystals like wurtzite, d₃₃ was 2 to 20% from the measured one, and a soft crystal's coefficients, or those whose electrons' and atoms' parts largely cancel, can be much further off."}, "notes": ["The coefficients are the independent ones of one domain, in Voigt's notation, with x along a and y in the plane of a and b. e is for a held strain, and d for a free crystal. Both change sign in the inverted crystal.", "The values leave out spin–orbit coupling.", "The remaining notes are on the crystal's structure and ground state.", "The gap in r²SCAN is typically 20 to 30% too narrow, by our tests."], "caution": "Some of these results are doubtful; see the notes after them.", "structure": {"cell": {"a": 5.334, "c": 23.166}, "sites": [["Ca", "3a", 0, 0, 0], ["Ga", "6c", 0, 0, 0.4221], ["Sb", "6c", 0, 0, 0.2237], ["O", "3b", 0, 0, 0.5], ["O", "18f", 0.0115, 0.6446, 0.9361]], "relaxed_in": "r²SCAN", "starting_structure": "a calculated one, made by putting other elements into a structure from the Materials Project or the Crystallography Open Database and relaxing it with the learned potential PET-OMat"}, "values": {"largest_longitudinal_e_C_per_m2": null, "largest_longitudinal_d_pC_per_N": null, "largest_shear_d_pC_per_N": null, "size_of_hydrostatic_d_pC_per_N": null, "largest_longitudinal_g_mV_m_per_N": null, "largest_thickness_coupling_k2_percent": null, "largest_shear_thickness_coupling_k2_percent": null, "largest_clamped_film_e31f_C_per_m2": null, "largest_harvesting_figure_GPa": null, "e_C_per_m2": null, "d_pC_per_N": null}, "ground_state": {"method": "r²SCAN", "program": "dft", "energy_above_hull_meV_per_atom": 56, "magnetic_order": "none"}, "notes_on_the_results": {"notes": ["The numbers that follow are only as calculated, and are too unsure to count as results. A small error in the forces would change the coefficients e by more than a quarter, mostly through the vibration at 40 cm⁻¹. That vibration's kinetic energy is 51% O, 30% Sb and 20% Ga.", "Piezoelectric stress coefficients, with x along a and y in the plane of a and b: e₁₁ = 0.65 and e₁₄ = −0.23 C/m². Strain coefficients, for a free crystal, as calculated but too unsure to count: d₁₁ = 16.2 and d₁₄ = −24.0 pC/N.", "Elastic constants, with the atoms free and no field: C₁₁ = 122, C₁₂ = 76.7, C₁₃ = 21.0, C₃₃ = 97.7, C₄₄ = 14.6 and C₁₄ = 3.8 GPa.", "The longitudinal e is largest in size along a, at +0.65 C/m². Of that, +0.46 comes from the electrons with the atoms held, and +0.19 from the atoms' shifts, to which the vibration at 68 cm⁻¹ (58% O and 37% Sb, by kinetic energy) gives +0.62.", "The coupling k² of a plate's longitudinal thickness vibration is too unsure to count as a result, since a strain or a vibration is so soft that a small error in its stiffness would change it by more than a quarter. A shear thickness vibration's k² is too unsure to count as a result, since a small error in the forces would change it by more than a quarter.", "A clamped film's transverse coefficient e₃₁,f is too unsure to count as a result, since a small error in the forces would change it by more than a quarter.", "The strain coefficients d are too unsure to count one by one, since together they would change by more than a quarter with C₁₁, C₂₂, … C₆₆ each 1 GPa stiffer and the vibrations stiffer by their likely error. Most of that change comes from the vibrations, the lowest of which is at 40 cm⁻¹. So stiffened, the largest longitudinal d would be 9.4 pC/N, a plate's largest voltage coefficient g would be 62.5 mV m/N and the largest shear coefficient would be 20.8 pC/N. The crystal isn't polar, so an equal pressure on all sides gives no polarisation.", "Those oversensitive figures came out as follows: the longitudinal k² 2.1%, the shear k² 12.6%, e₃₁,f 1.11 C/m², e₃₁,f²/ε 7.4 GPa, the largest longitudinal d 16.2 pC/N, a plate's largest g 85.5 mV m/N and the largest shear coefficient 36.4 pC/N."]}, "run_times": {"this_property": ["r²SCAN DFPT Γ-point phonons, permittivity and Born charges with their ground state (12 atoms, 49 k-points, further k-points of its own for the field's response): 82 s on 4 vCPUs (Intel Xeon 6975P-C).", "r²SCAN single point with Berry-phase polarisation, 5 runs (12 atoms, 5×5×5 k-mesh): 11 to 20 s each on 4 vCPUs (Intel Xeon), summing to 81 s.", "Together these used 11 vCPU-minutes."]}}